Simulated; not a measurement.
{"formula": "Zr2TiPd9", "space_group": "P4/mmm", "property": "orbital make-up of the electronic states", "method": {"name": "r²SCAN, with Löwdin's projections of the states", "program": "our DFT code", "known_error": "In our tests on 61 crystals, our DFT code and VASP agreed within 0.05 eV on a centre and 1 point on a share nine times in ten, but another choice of orbitals often changes a share by 10 to 60% of itself, and typically moves a centre by 0.1 eV, or by 0.3 for an early metal's d and 0.7 for a metal's p."}, "notes": ["Our DFT code projects the states on free atoms' orbitals, made orthogonal by Löwdin's method, and our own script averages over energy, so counts and shares are approximate.", "A shell's centre is the mean energy of the middle 80% of its filled states, over all its element's atoms, and its marks are the means around their 10% and 90% points. Its count includes its share of the bonds, so a formally empty shell has one too.", "Energies are from the Fermi level, and states are counted down to −12 eV, or −17 for Zr 4d and Ti 3d. A shell may have gaps between its marks, so its centre is a mean and needn't be a level. Weight in a distant band can pull a mark far out, and the centre too.", "Densities of states are of both spins, and are converged to about 5%, except beside narrow peaks and in dips. Those at the Fermi level are averaged over about 0.1 eV, so beside a steep edge they take in its tail.", "The rest of the states lies in shells that aren't named, such as most elements' outer s, or in no orbital, as between the atoms. Most metals' empty p shells aren't projected on, so their neighbours' counts and shares take in part of that weight."], "caution": "The crystal's structure or ground state is in some doubt; see the notes after the results.", "values": {"filled_shells": {"Zr 4d": {"electrons_per_atom": 2.8, "centre_eV": -3.92, "lower_mark_eV": -5.9, "upper_mark_eV": -1.4}, "Ti 3d": {"electrons_per_atom": 2.6, "centre_eV": -3.0, "lower_mark_eV": -5.5, "upper_mark_eV": -0.5}, "Pd 4d": {"electrons_per_atom": 9.3, "centre_eV": -3.94, "lower_mark_eV": -5.7, "upper_mark_eV": -2.0}}, "states_at_the_fermi_level_per_eV_per_atom": 0.19, "mean_states_per_eV_per_atom_in_ranges_from_the_fermi_level": {"−1.5 to 0 eV": 0.31, "−0.3 to 0 eV": 0.12, "0 to 0.3 eV": 0.46, "0 to 1.5 eV": 1.22}, "shares_at_the_fermi_level_percent": {"Ti 3d": 56, "Pd 4d": 17, "Zr 4d": 13, "the rest": 14}, "states_at_the_fermi_level_per_eV_per_atom_of_its_element": {"Zr 4d": 0.15, "Ti 3d": 1.3, "Pd 4d": 0.043}}, "structure": {"cell": {"a": 3.967, "c": 11.882}, "sites": [["Zr", "2g", 0, 0, 0.3296], ["Ti", "1a", 0, 0, 0], ["Pd", "1c", 0.5, 0.5, 0], ["Pd", "2e", 0, 0.5, 0.5], ["Pd", "2h", 0.5, 0.5, 0.3311], ["Pd", "4i", 0, 0.5, 0.1616]], "relaxed_in": "r²SCAN", "starting_structure": "a calculated one from the Alexandria database"}, "ground_state": {"method": "r²SCAN", "program": "our DFT code", "energy_above_hull_meV_per_atom": 19, "magnetic_order": "ferromagnetic", "kind_of_order_is_decided_in_this_method": false}, "notes_on_the_results": {"notes": ["Within 1.5 eV of the Fermi level the density of states, per eV and atom and averaged over about 0.1 eV, is highest (1.82) at +0.75 eV. It stays above half of that from +0.28 to +1.23 eV. Within 1.5 eV of the Fermi level it is lowest (0.074) at −0.45 eV.", "The remaining notes are on the crystal's structure and ground state.", "The magnetic order is undecided, since the lowest states are too close to rank with confidence. DFT often gives a metal weak moments that the real one lacks, so this one's may not be real."]}, "run_times": {"this_property": ["Our DFT code, r²SCAN single point with density of states, 2 runs (12 atoms, 1,734-point k-mesh for the density of states, spin-polarised): 90 s (243 k-points) and 2.5 min (980 k-points) on 16 vCPUs (Intel Xeon)."]}}